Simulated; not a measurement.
{"series": "Al in place of Ni at the interfaces of NiSi (MnP type)", "what_changes": "the other material or the faces that meet", "about": "These values are gathered from the members' own records, and the series may have further members that aren't given here. A pair of members is compared in the methods that have both. The methods disagree on it if two put it in opposite orders, each by more than any stated margin, and it's otherwise too close to tell if one is within that margin. Signs are counted likewise. A percentage is null where the mean size is within the margin. Agreement between methods doesn't show that they're right.", "quantities": [{"quantity": "segregation energy, in eV: the guest's lowest form at the interface less its lowest in the bulk, so negative where it's bound", "methods_and_checks": [{"for": ["coincidence interface of Pnma NiSi(010) with two sheets of graphene"], "about": "r²SCAN+rVV10 relaxations, from a learned potential's search, with the other methods as single points on those structures, scaled to their own lattices. They're at 0 K, with one guest in a small periodic cell. A guest is kept to its named sort of site, in the bulk too, though it may prefer another. In our tests on 6 cases at interfaces, twice the area moved the lowest segregation energy by 0.04 eV on average (8% of the mean size, and at most 0.11 eV), and the change in the work of separation by 0.07 eV on average (8% of the mean size, and at most 0.18 eV). Harder searches on other potentials found a form over 0.05 eV lower, in the bulk or at the interface, in none of 20 random cases, and on the faces in 4 of 20. None of those tests had a compound wire or SiO2. Too few measurements could be compared to pass or fail our segregation energies at interfaces. Against the only one, a loosely measured enthalpy at Al's interface with Al₂O₃, r²SCAN bound the guest too weakly, by 57% of the measured size."}, {"for": ["coincidence interface of Pnma NiSi(010) with Ta-terminated WC-type TaN(0001)"], "about": "r²SCAN relaxations, from a learned potential's search, with the other methods as single points on those structures, scaled to their own lattices. They're at 0 K, with one guest in a small periodic cell. A guest is kept to its named sort of site, in the bulk too, though it may prefer another. In our tests on 6 cases at interfaces, twice the area moved the lowest segregation energy by 0.04 eV on average (8% of the mean size, and at most 0.11 eV), and the change in the work of separation by 0.07 eV on average (8% of the mean size, and at most 0.18 eV). Harder searches on other potentials found a form over 0.05 eV lower, in the bulk or at the interface, in none of 20 random cases, and on the faces in 4 of 20. None of those tests had a compound wire or SiO2. Too few measurements could be compared to pass or fail our segregation energies at interfaces. Against the only one, a loosely measured enthalpy at Al's interface with Al₂O₃, r²SCAN bound the guest too weakly, by 57% of the measured size."}], "members": [{"member": "coincidence interface of Pnma NiSi(010) with two sheets of graphene", "r²SCAN+rVV10": -2.05, "rev-vdW-DF2": -1.98, "RPBE+D4": -2.04}, {"member": "coincidence interface of Pnma NiSi(010) with Ta-terminated WC-type TaN(0001)", "note": "The clean interface already has Si near a site of the crystal's Ni (1.1 Å from the plane). Sites here are named by their atoms in the clean cell. So a guest or vacancy in such an atom's place is really on the other sublattice, and its binding includes that antisite's removal, while the other element in its place restores the crystal's order.", "r²SCAN": -1.85, "PBEsol": -1.83, "RPBE": -1.65}]}, {"quantity": "change in the ideal work of separation, in eV for each guest, when the interface is parted into two free faces, with the guest on the face of the wire", "methods_and_checks": [{"for": ["coincidence interface of Pnma NiSi(010) with two sheets of graphene"], "about": "r²SCAN+rVV10 relaxations, from a learned potential's search, with the other methods as single points on those structures, scaled to their own lattices. They're at 0 K, with one guest in a small periodic cell. A guest is kept to its named sort of site, in the bulk too, though it may prefer another. In our tests on 6 cases at interfaces, twice the area moved the lowest segregation energy by 0.04 eV on average (8% of the mean size, and at most 0.11 eV), and the change in the work of separation by 0.07 eV on average (8% of the mean size, and at most 0.18 eV). Harder searches on other potentials found a form over 0.05 eV lower, in the bulk or at the interface, in none of 20 random cases, and on the faces in 4 of 20. None of those tests had a compound wire or SiO2. This sort missed its lab check, of the sign of a guest's effect on adhesion. With the guest in the lowest form that counted on either face, r²SCAN (in some cases r²SCAN+rVV10) had the right sign in 12 of 13 cases where it lowers a measured adhesion, and in 6 of 11 where it raises one (3 of 11 before we found values on oxides' faces unsound, and stopped counting them). With the guest kept on the wire's face those were 9 of 13 and 9 of 11. Most of the measurements are loose, and a bare face can be far more reactive than a real one."}, {"for": ["coincidence interface of Pnma NiSi(010) with Ta-terminated WC-type TaN(0001)"], "about": "r²SCAN relaxations, from a learned potential's search, with the other methods as single points on those structures, scaled to their own lattices. They're at 0 K, with one guest in a small periodic cell. A guest is kept to its named sort of site, in the bulk too, though it may prefer another. In our tests on 6 cases at interfaces, twice the area moved the lowest segregation energy by 0.04 eV on average (8% of the mean size, and at most 0.11 eV), and the change in the work of separation by 0.07 eV on average (8% of the mean size, and at most 0.18 eV). Harder searches on other potentials found a form over 0.05 eV lower, in the bulk or at the interface, in none of 20 random cases, and on the faces in 4 of 20. None of those tests had a compound wire or SiO2. This sort missed its lab check, of the sign of a guest's effect on adhesion. With the guest in the lowest form that counted on either face, r²SCAN (in some cases r²SCAN+rVV10) had the right sign in 12 of 13 cases where it lowers a measured adhesion, and in 6 of 11 where it raises one (3 of 11 before we found values on oxides' faces unsound, and stopped counting them). With the guest kept on the wire's face those were 9 of 13 and 9 of 11. Most of the measurements are loose, and a bare face can be far more reactive than a real one."}], "members": [{"member": "coincidence interface of Pnma NiSi(010) with two sheets of graphene", "note": "In RPBE+D4, on the faces, the program questioned a state or an energy (dispersion_reference_change).", "r²SCAN+rVV10": -0.15, "rev-vdW-DF2": -0.07, "RPBE+D4": -0.08}, {"member": "coincidence interface of Pnma NiSi(010) with Ta-terminated WC-type TaN(0001)", "note": "In r²SCAN, on the faces, the cell without the guest is magnetic, which may be an artefact. The clean NiSi parts more easily within itself, so this isn't where the joint would break, and its own atoms may also gain by staying on the other face. The clean interface already has Si near a site of the crystal's Ni (1.1 Å from the plane). Sites here are named by their atoms in the clean cell. So a guest or vacancy in such an atom's place is really on the other sublattice, and its binding includes that antisite's removal, while the other element in its place restores the crystal's order.", "r²SCAN": -0.58, "PBEsol": -0.62, "RPBE": -0.42}]}, {"quantity": "change in the ideal work of separation, in eV for each guest, when the interface is parted into two free faces, with the guest on the face of the other material", "methods_and_checks": [{"for": ["coincidence interface of Pnma NiSi(010) with two sheets of graphene"], "about": "r²SCAN+rVV10 relaxations, from a learned potential's search, with the other methods as single points on those structures, scaled to their own lattices. They're at 0 K, with one guest in a small periodic cell. A guest is kept to its named sort of site, in the bulk too, though it may prefer another. In our tests on 6 cases at interfaces, twice the area moved the lowest segregation energy by 0.04 eV on average (8% of the mean size, and at most 0.11 eV), and the change in the work of separation by 0.07 eV on average (8% of the mean size, and at most 0.18 eV). Harder searches on other potentials found a form over 0.05 eV lower, in the bulk or at the interface, in none of 20 random cases, and on the faces in 4 of 20. None of those tests had a compound wire or SiO2. This sort missed its lab check, of the sign of a guest's effect on adhesion. With the guest in the lowest form that counted on either face, r²SCAN (in some cases r²SCAN+rVV10) had the right sign in 12 of 13 cases where it lowers a measured adhesion, and in 6 of 11 where it raises one (3 of 11 before we found values on oxides' faces unsound, and stopped counting them). With the guest kept on the wire's face those were 9 of 13 and 9 of 11. Most of the measurements are loose, and a bare face can be far more reactive than a real one."}, {"for": ["coincidence interface of Pnma NiSi(010) with Ta-terminated WC-type TaN(0001)"], "about": "r²SCAN relaxations, from a learned potential's search, with the other methods as single points on those structures, scaled to their own lattices. They're at 0 K, with one guest in a small periodic cell. A guest is kept to its named sort of site, in the bulk too, though it may prefer another. In our tests on 6 cases at interfaces, twice the area moved the lowest segregation energy by 0.04 eV on average (8% of the mean size, and at most 0.11 eV), and the change in the work of separation by 0.07 eV on average (8% of the mean size, and at most 0.18 eV). Harder searches on other potentials found a form over 0.05 eV lower, in the bulk or at the interface, in none of 20 random cases, and on the faces in 4 of 20. None of those tests had a compound wire or SiO2. This sort missed its lab check, of the sign of a guest's effect on adhesion. With the guest in the lowest form that counted on either face, r²SCAN (in some cases r²SCAN+rVV10) had the right sign in 12 of 13 cases where it lowers a measured adhesion, and in 6 of 11 where it raises one (3 of 11 before we found values on oxides' faces unsound, and stopped counting them). With the guest kept on the wire's face those were 9 of 13 and 9 of 11. Most of the measurements are loose, and a bare face can be far more reactive than a real one."}], "members": [{"member": "coincidence interface of Pnma NiSi(010) with two sheets of graphene", "note": "In RPBE+D4, on the faces, the program questioned a state or an energy (dispersion_reference_change).", "r²SCAN+rVV10": 2.83, "rev-vdW-DF2": 2.4, "RPBE+D4": 2.88}, {"member": "coincidence interface of Pnma NiSi(010) with Ta-terminated WC-type TaN(0001)", "note": "In r²SCAN, on the faces, the cell without the guest is magnetic, which may be an artefact. The clean NiSi parts more easily within itself, so this isn't where the joint would break, and its own atoms may also gain by staying on the other face. The clean interface already has Si near a site of the crystal's Ni (1.1 Å from the plane). Sites here are named by their atoms in the clean cell. So a guest or vacancy in such an atom's place is really on the other sublattice, and its binding includes that antisite's removal, while the other element in its place restores the crystal's order.", "r²SCAN": -0.51, "PBEsol": -0.33}]}]}